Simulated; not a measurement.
{"property": "XPS core-level shifts at a defect", "host": "germanium", "formula": "Ge", "space_group": "Fd-3m", "defect": "As on a site of Ge next to an interstitial F", "symbol": "As_Ge–F_i(0)", "charge": 0, "series": ["Core-level shifts of F in germanium", "Core-level shifts of As in germanium", "Core-level shifts of the host's atoms around a guest on a site of Ge next to an interstitial F in germanium"], "method": "Every value is calculated by DFT, and not measured, in the plane-wave PAW program VASP 6.6.1. The cell has 216 sites, on the measured lattice (at 298 K, doi:10.1107/S0021889875010965), with one mean-value k-point, a cutoff of 410 eV, a finer grid for the density than usual and the PAW files As_GW, F and Ge_GW. The Ge that gets a hole has Ge_d_GW instead, whose d shell is in the valence, both with the hole and without, but not in the relaxation or the table of atoms. The start is the lowest state of this charge in an earlier search of many sites, shapes and spins, in r²SCAN and HSE06. Its relaxation is in the meta-GGA r²SCAN, as a closed shell. That state's bonds, charges and core levels are used to choose at most three atoms, within 5.5 Å of the defect. On that structure, r²SCAN, the screened hybrid HSE06 and the GGA PBEsol give each one's binding energy as the difference of two total energies (ΔSCF), without and with a whole core hole. Its electron leaves the cell, the valence electrons relax, and the atoms and the other core electrons are held. The hole has no spin, and there is no spin–orbit coupling. Such an energy holds a constant of the PAW file, so only its shift is given, from a reference in the same supercell. Our own code aligns each cell with the perfect one by its far atoms' core levels, and takes out the potential of a charged defect's images, as Kumagai and Oba's point charges (Phys. Rev. B 89, 195205) in the crystal's calculated static permittivity. Bader charges are from critic2, with the smooth valence density summed in the whole density's basins, so they can differ from all-electron ones. The warm-ups start from neutral atoms' density, which in a charged cell draws a harmless warning from VASP's mixer (BRMIX).", "definitions": "A positive shift is to a higher binding energy. It's that between two peaks of one sample, with one Fermi level, in the limit of few defects. A defect that moves the Fermi level also moves all the peaks together, which isn't counted. A charged defect's own potential is counted, with no screening by free carriers or by a nearby defect of the other sign. The initial-state part is from the Kohn–Sham core level in the ground state, and the screening part is the rest, which is negative where the electrons screen the hole better than at the reference. The final state is the one that an SCF with a closed shell reached, and there are no satellites, widths or intensities. Few atoms lie beside a dilute defect, so a shift doesn't show that its peak could be seen. A small v is a vacancy.", "lab_check": "This method missed its lab check, whose mark was a mean miss of 25%. On 36 shifts of a host's atom with one or two known bonds changed, r²SCAN's mean miss was 0.63 eV, or 56% of the measured shifts' mean size (59% in HSE06 and 52% in PBEsol). Of the 34 that were measured at 0.3 eV or more, it gave 33 the right sign and 1 almost no shift, but it gave the smaller shift of Si–H in silicon the wrong sign. All are lines of O, C, Si, Ge or As, so no metal's line was checked, and none was measured at a lone defect in a bulk crystal. They are of the same bond at a surface, at an interface or in a film, where its strain, screening and charge differ. Our shift was too large in 13 of the 14 where our defect was charged (mostly O–H), and too small in 15 of the 22 where it was neutral. On 6 shifts between two forms of a guest, mostly in heavily doped or implanted samples, r²SCAN's mean miss was 2.55 eV (89%), with every sign right. Most of that miss is from two shifts in SiO₂ between forms of opposite charge, which it made about 2.5 times too large.", "known_error": "In our tests in r²SCAN, a cell about twice as large moved 35 shifts at 16 charged defects by a mean 0.02 eV (1.5% of their mean size) and at most 0.08, and 12 shifts at 6 neutral ones by a mean 0.04 eV (6%) and at most 0.15, at a deep defect in silicon. A cutoff of 600 eV with harder PAW files for the light elements moved 20 shifts by a mean 0.01 eV (0.7%). Like atoms' core levels in the perfect cells differ by up to 0.04 eV, and mostly by under 0.01, so a shift of under 0.1 eV means little. Searching 61 defects again, with three times the random moves, found a lower state at 7 of their 183 stable charges (4%).", "notes": ["With one k-point, atoms that should be alike beside a deep defect in silicon can differ in their places and shifts, and the most shifted of them is the one given. This host's narrow gap probably gives it the same error.", "This PAW file for As freezes the shallow 3d shell that holds the hole, which can put its shifts off, above all beside O or F. "], "lines": [{"line": "F 1s", "atom": "F1", "which": "the defect's own F", "neighbours_in_r²SCAN": "4 Ge at 2.02 to 2.52 Å", "Bader_charge_in_r²SCAN_e": -0.83, "against": "the line of F_i(-1) in the same crystal", "shift_eV": {"r²SCAN": 0.99, "HSE06": 1.02, "PBEsol": 0.93}, "agreement_between_methods": "The three methods agree on the sign. They span 0.09 eV, or 9% of their mean size.", "parts_in_r²SCAN_eV": {"initial_state": 0.88, "screening": 0.11}, "alignment_and_images_included_in_r²SCAN_eV": 0.15, "reference_sites_in_r²SCAN": [{"neighbours": "10 Ge at 2.37 to 2.86 Å", "Bader_charge_e": -0.85}]}, {"line": "As 3d", "atom": "As2", "which": "the defect's own As", "neighbours_in_r²SCAN": "4 Ge at 2.48 to 2.67 Å", "Bader_charge_in_r²SCAN_e": -0.43, "against": "the line of As_Ge(+1) in the same crystal", "note": "With the hole in the reference the lowest empty level lies only 0.17 eV in PBEsol above the highest filled one, at this k-point. So some charge may have fallen towards that hole, or another final state may lie close by, and this shift is less sure.", "shift_eV": {"r²SCAN": -0.55, "HSE06": -0.56, "PBEsol": -0.5}, "agreement_between_methods": "The three methods agree on the sign. They span 0.06 eV, or 11% of their mean size.", "parts_in_r²SCAN_eV": {"initial_state": -0.56, "screening": 0.01}, "alignment_and_images_included_in_r²SCAN_eV": -0.14, "reference_sites_in_r²SCAN": [{"neighbours": "4 Ge at 2.49 to 2.50 Å", "Bader_charge_e": -0.42}]}, {"line": "Ge 2p", "atom": "Ge3", "which": "the Ge whose bonds the defect changes most, or one of several such, which is on or near a site of its own, 2.0 Å from the nearest part of the defect", "neighbours_in_r²SCAN": "1 F at 2.02 Å, 3 Ge at 2.45 Å and 1 As at 2.67 Å", "Bader_charge_in_r²SCAN_e": 0.41, "against": "the line of Ge in the perfect crystal", "shift_eV": {"r²SCAN": 0.26, "HSE06": 0.27, "PBEsol": 0.21}, "agreement_between_methods": "The three methods agree on the sign. They span 0.06 eV, or 24% of their mean size.", "parts_in_r²SCAN_eV": {"initial_state": 0.1, "screening": 0.16}, "alignment_and_images_included_in_r²SCAN_eV": 0.02, "reference_sites_in_r²SCAN": [{"neighbours": "4 Ge at 2.45 Å", "Bader_charge_e": 0.0}]}], "structure_in_r²SCAN": {"shape": "One F lies between the sites, with 4 Ge at 2.02 to 2.52 Å. One As lies on a 4-fold site of Ge, with 4 Ge at 2.48 to 2.67 Å. Those two atoms are 4.69 Å apart.", "largest_force_eV_per_Å": 0.03, "triplet_above_the_closed_shell_at_this_structure_and_k_point_eV": 0.69, "references": {"As_Ge(+1)": "One As lies on a 4-fold site of Ge, with 4 Ge at 2.49 to 2.50 Å.", "F_i(-1)": "One F lies between the sites, with 10 Ge at 2.37 to 2.86 Å."}, "primitive_cell_Å": ["0.0000 2.8289 -2.8289", "-2.8285 -2.8288 0.0000", "0.0000 2.8289 2.8289"], "supercell_matrix": [[3, 6, 3], [3, 0, 3], [3, 0, -3]], "nearest_image_Å": 17}, "run_times": ["r²SCAN relaxation in VASP, with core levels and a triplet's single point, 3 runs (216 to 217 atoms): 1,334 to 2,688 s each on 16 vCPUs (AMD EPYC).", "r²SCAN relaxation of the perfect cell in VASP, with core levels (216 atoms): 403 s on 16 vCPUs (AMD EPYC).", "r²SCAN single point in VASP, and its Bader charges in critic2, 4 runs (216 to 217 atoms): 732 to 1,195 s each on 16 vCPUs (AMD EPYC, Intel Xeon).", "r²SCAN single points without a core hole and with each, in VASP, from a semilocal warm-up, 5 runs (216 to 217 atoms): 1,184 to 1,967 s each on 16 vCPUs (AMD EPYC).", "HSE06 single point without a core hole, in VASP, from a semilocal warm-up, 6 runs (216 to 217 atoms): 1,335 to 3,466 s each on 16 vCPUs (AMD EPYC, Intel Xeon).", "HSE06 single point with a core hole, in VASP, from a semilocal warm-up, 6 runs (216 to 217 atoms): 1,688 to 2,736 s each on 16 vCPUs (AMD EPYC, Intel Xeon).", "PBEsol single points without a core hole and with each, in VASP, from a semilocal warm-up, 5 runs (216 to 217 atoms): 379 to 1,132 s each on 16 vCPUs (AMD EPYC).", "PBEsol single point without a core hole, in VASP, from a semilocal warm-up (216 atoms): 180 s on 16 vCPUs (AMD EPYC)."]}